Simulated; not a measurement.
{"property": "capture of carriers at a defect's level", "host": "α-quartz SiO₂", "formula": "SiO2", "space_group": "P3_221", "defect": "B on a site of Si next to Mg on a site of Si", "symbol": "B_Si–Mg_Si", "level": "(+2/+1)", "method": "Every value is calculated by DFT, and not measured, in our plane-wave PAW DFT code. Each is under its method's name: the screened hybrid HSE06; DD-r²SCAN, which is r²SCAN with a share of 1/ε∞ = 0.417 of unscreened exact exchange; the middle-range hybrid HISS; or plain r²SCAN, whose gap is too narrow. The cell has 144 sites, on r²SCAN's lattice, with one mean-value k-point and smooth cutoffs centred on 510 eV (HSE06 and HISS) and 540 eV (DD-r²SCAN and r²SCAN). Each charge's start came from a search of many sites, shapes and spins in r²SCAN and HSE06, on an earlier build. HSE06 relaxed those starts. To find two states that a downhill path joins, one charge's structure is then given the other charge and relaxed. Each method relaxed both states at those spins, and followed each along the line through the minima, with closed shells kept unpolarised. Lower electronic states were searched for at both minima's structures, and not at the other points. The points take a looser SCF tolerance than the default, which moved a test's energy by under 0.2 meV. Where the carrier leaves its orbital on the defect, the difference of the two curves is extended as a straight line. Levels have Kumagai and Oba's correction (Phys. Rev. B 89, 195205), and count from that method's own band edges. The ions beyond the cell are added, as a second vibration that a point charge displaces, to the relaxation energies, Huang–Rhys factors, light, barriers and cross-sections. Cross-sections follow Alkauskas, Yan and Van de Walle (Phys. Rev. B 90, 075202), on each method's anharmonic curves. All take HSE06's electron–phonon coupling with the bands within 26 meV of the edge, uncorrected for the cell's charge, and a point charge's Sommerfeld factor at HSE06's harmonic mean mass. That analysis is by our own code. There is no spin–orbit coupling, dispersion term, vibrational entropy or narrowing of the gap by vibrations.", "lab_check": {"result": "This kind missed most of the marks that were set before it was compared with measurements. Only its levels passed. The figures are HSE06's, mostly for Si, Ge and GaN, and no gate oxide or silicon nitride was checked.", "levels": "Passed in HSE06 and DD-r²SCAN, and missed in the other two. 55 of 57 were found, and missed by 0.13 eV on average (10% of the gap), and by up to 0.67. DD-r²SCAN's missed by 0.13, HISS's by 0.18 and r²SCAN's by 0.28. Differences within a host missed by 0.14 eV, which is 90% of their mean size, though those over 0.2 eV had the right sign in 93% of pairs. The only three in oxides (Ga₂O₃ and ZnO) were all about 0.4 eV too shallow (34 to 71% of their depth). HSE06's gaps of GaN and AlN are 8% too narrow, and the other hybrids' 5 to 16% too wide. Oxides' gaps may be further off.", "relaxation_energies": "Missed. 20 were too large by 0.17 eV on average (53% of the measured mean), as an offset and not a factor, and the other hybrids' were larger still. In GaN about 0.07 eV of that comes from how the measured ones are defined. Changes within a host were good to 28%, and those over 0.1 eV had the right sign in 96% of pairs. Ten phonon energies were 37% too low, largely as they leave out the ions beyond the cell.", "light": "Missed. All 16 energies were too low, by 0.45 eV on average (17%; DD-r²SCAN's missed by 12% and HISS's by 11%) and by up to 1.3 in ZnO, though changes over 0.2 eV within a host all had the right sign. Ten widths in GaN were within 11% on average, but their order was unreliable.", "cross_sections": "Missed badly. 30 of 44 got a value. The 16 that release under three times their relaxation energy were off by a median factor of 10, and by up to 10⁵. The other 14 were off by a median factor of about 6,000, and by up to 10¹⁰ or more, nearly all too low, as were all 7 at attractive centres.", "barriers": "Missed. The cross-sections' own had a value for only 11, which missed by 0.02 eV on average, or as much as their size. Of the 16 classical barriers on the curves, 8 were under 0.1 eV, and the rest were 0.12 to 2.3 eV. So a high barrier or a small cross-section here doesn't show that the real capture is slow."}, "known_error": "A random sample, of 69 levels of 25 defects, was repeated in HSE06 in a cell about twice as large, at one k-point. In gaps over 2 eV the levels moved by 0.3% of the gap on average, the relaxation energies by 1.5% of their mean and the barriers by 5% of theirs. In narrower gaps those were 1.3%, 7% and 27%, the last mostly in a few cases. Cross-sections typically moved under twofold, but at worst by over 10⁵ (in Ge). By the later, fuller set of those repeats, about one in nine distances between the minima, and one in seven Huang–Rhys factors, moved by 10% or more. Searching 26 crossings in all coordinates changed their barriers by about 20% of their mean, and lowered 5 by over 0.1 eV. In a small cell, VASP's HSE06 repeated 172 sums of the two relaxation energies to 0.3% of their mean in the wider gaps, and to 0.5% in the narrower. In one more it ended in another electronic state, and was 55% higher. A barrier that rests on an extended curve is rough. Searching 61 defects again, with three times the random moves, found a lower state at 7 of their 183 stable charges (4%).", "definitions": "Q is the mass-weighted distance along the straight line from the higher charge's minimum (x = 0) to the lower's (x = 1). A charge's relaxation energy is its energy at the other's structure above its own minimum. Its phonon energy is from the cell's curvature along Q about that minimum, and its Huang–Rhys factor counts the phonons in its relaxation. A barrier on the curves is the least classical energy at which the two states meet, with the carrier at its band's edge. Tunnelling or a crossing off the line can make a real activation energy far lower, and a repulsive centre's field adds to it. Marcus's is (released − λ)²/4λ, for the mean relaxation energy λ, where the two are within twofold. A capture is inverted if it releases more than the final charge's relaxation energy. Light's energies are vertical ones, between the level and that band's edge. They're given where they lie in the gap and both charges keep the carrier on the defect, and don't show that it glows. A width is at half height, for a Gaussian. It takes one vibration along the line for all those in the cell, and so is narrower than they would give wherever soft and stiff ones both take part. A cross-section is for direct capture by many phonons alone, into one final structure, and is the coefficient over √(3kT/m), with the density-of-states mass. It leaves out capture through excited or hydrogen-like states, other vibrations, Auger capture and light, so a real one can be far larger. The carrier is taken to be in its band, though many oxides trap holes by themselves. A host's atom between the sites, with an empty site beside it, has sometimes just swung aside by about 1 Å, with its bonds whole. A small v is a vacancy.", "notes_with_values_in_HSE06_unless_they_name_another_method": ["Some of these results are doubtful; see the notes after them."], "band_gap_eV": {"HSE06": 7.82, "DD-r²SCAN": 10.58, "HISS": 8.97, "r²SCAN": 6.61}, "level_above_valence_band_eV": {"HSE06": 0.51, "DD-r²SCAN": 2.1, "HISS": 1.06, "r²SCAN": -0.37}, "distance_between_the_minima_u½Å": {"HSE06": 3.09, "DD-r²SCAN": 3.9, "HISS": 3.62, "r²SCAN": 2.24}, "longest_move_of_an_atom_Å": {"HSE06": 0.33, "DD-r²SCAN": 0.43, "HISS": 0.34, "r²SCAN": 0.21}, "part_of_each_relaxation_energy_from_ions_beyond_the_cell_eV": 0.33, "states": [{"charge": 2, "net_spin_μB": 3, "structure_in_HSE06": "One B lies 0.76 Å from a 4-fold site of Si, with 3 O at 1.30 to 1.51 Å. One Mg lies between the sites, with 5 O at 1.88 to 2.33 Å. One O lies 0.90 Å from a 2-fold site of O, with 1 O at 1.30 Å and 1 B at 1.51 Å. A 2-fold site of O is empty, 2.14 Å from the B, 3.26 Å from the Mg and 2.28 Å from the O. A 4-fold site of Si is empty, 3.38 Å from the B, 1.68 Å from the Mg and 3.87 Å from the O. The two empty sites are 1.62 Å apart.", "relaxation_is_a_rough_one_from_an_extended_curve_in": "r²SCAN", "relaxation_energy_eV": {"HSE06": 1.18, "DD-r²SCAN": 1.8, "HISS": 1.5, "r²SCAN": 0.64}, "phonon_energy_meV": {"HSE06": 34, "DD-r²SCAN": 30, "HISS": 31, "r²SCAN": 27}, "Huang_Rhys_factor": {"HSE06": 28.0, "DD-r²SCAN": 52.0, "HISS": 40.0, "r²SCAN": 14.0}}, {"charge": 1, "net_spin_μB": 2, "structure_in_HSE06": "One B lies 0.66 Å from a 4-fold site of Si, with 3 O at 1.34 to 1.38 Å. One Mg lies between the sites, with 5 O at 1.88 to 2.28 Å. One O lies 0.93 Å from a 2-fold site of O, with 1 B at 1.38 Å and 1 O at 1.42 Å. A 2-fold site of O is empty, 2.13 Å from the B, 3.29 Å from the Mg and 2.11 Å from the O. A 4-fold site of Si is empty, 3.45 Å from the B, 1.71 Å from the Mg and 3.71 Å from the O. The two empty sites are 1.62 Å apart.", "relaxation_energy_eV": {"HSE06": 1.32, "DD-r²SCAN": 1.97, "HISS": 1.88, "r²SCAN": 0.85}, "phonon_energy_meV": {"HSE06": 36, "DD-r²SCAN": 30, "HISS": 32, "r²SCAN": 29}, "Huang_Rhys_factor": {"HSE06": 30.0, "DD-r²SCAN": 58.0, "HISS": 52.0, "r²SCAN": 21.0}}], "electron_capture": {"reaction": "B_Si–Mg_Si(+2) + e⁻ → B_Si–Mg_Si(+1)", "centre": "attractive", "energy_released_eV": {"HSE06": 7.31, "DD-r²SCAN": 8.48, "HISS": 7.91, "r²SCAN": 6.98}, "barrier_rests_on_an_extended_curve_in": "DD-r²SCAN, HISS and r²SCAN", "barrier_on_the_curves_eV": {"HSE06": "not found, as the level stops moving", "DD-r²SCAN": "over 2.5", "HISS": "over 2.5", "r²SCAN": "over 2.5"}, "Marcus's_barrier_eV": {"HSE06": "over 2.5", "DD-r²SCAN": "over 2.5", "HISS": "over 2.5", "r²SCAN": "over 2.5"}, "emitted_light_eV": {"HSE06": 5.99, "DD-r²SCAN": 6.51, "HISS": 6.04, "r²SCAN": 6.13}, "its_width_at_0_K_eV": {"HSE06": 0.52, "DD-r²SCAN": 0.71}, "absorbed_light_that_frees_the_carrier_eV": {"DD-r²SCAN": 10.28}, "no_cross_section": "No usable electron–phonon coupling was obtained."}, "hole_capture": {"reaction": "B_Si–Mg_Si(+1) + h⁺ → B_Si–Mg_Si(+2)", "centre": "repulsive", "energy_released_eV": {"HSE06": 0.51, "DD-r²SCAN": 2.1, "HISS": 1.06, "r²SCAN": -0.37}, "barrier_rests_on_an_extended_curve_in": "HSE06, DD-r²SCAN and HISS", "barrier_on_the_curves_eV": {"DD-r²SCAN": 0.01, "HISS": 0.07}, "Marcus's_barrier_eV": {"HSE06": 0.11, "DD-r²SCAN": 0.01, "HISS": 0.06, "r²SCAN": 0.42}, "emitted_light_eV": {"DD-r²SCAN": 0.3}, "absorbed_light_that_frees_the_carrier_eV": {"HSE06": 1.83, "DD-r²SCAN": 4.07, "HISS": 2.94, "r²SCAN": 0.48}, "no_cross_section": "No usable electron–phonon coupling was obtained."}, "agreement_between_methods": {"the_level_lies": {"in the gap's lower half": "HSE06, DD-r²SCAN and HISS", "outside the gap": "r²SCAN"}, "the_lower_barrier_on_the_curves_is": {"the hole's": "DD-r²SCAN, HISS and r²SCAN"}, "the_electron's_capture_is": {"inverted": "HSE06, DD-r²SCAN, HISS and r²SCAN"}, "the_hole's_capture_is": {"not inverted": "HSE06, HISS and r²SCAN", "inverted": "DD-r²SCAN"}, "range_of_λ_among_the_hybrids_as_percent_of_its_mean": 39}, "atoms_in_HSE06": {"orbital_that_takes_the_carrier": "By Löwdin's projections at x = 0.25 and one k-point, which can make like atoms differ, it has 30% on O2 (mostly p), 26% on O1 (mostly p) and 25% on O7 (mostly p), and 1% on the half of the atoms that is furthest from the defect.", "bonds_and_near_distances_that_change_most_Å_from_+2_to_+1": ["Si1–O2 1.798 → 1.654", "O1–O2 1.295 → 1.424", "O1–B1 1.507 → 1.381", "O9–Mg1 2.325 → 2.282", "B1–O3 1.300 → 1.337", "O4–B1 1.312 → 1.347"], "columns": "atom | place at x = 0, in Å from the defect's middle | move to x = 1, in Å | moments at x = 0 and 1, in μB | Bader charges likewise", "nearest_atoms": ["O1 | 1.52 -0.96 1.71 | -0.06 0.20 -0.04 | 0.42 0.00 | -0.45 -0.83", "B1 | 0.52 -1.70 0.87 | 0.12 0.06 0.13 | 0.01 0.00 | 2.43 2.43", "Mg1 | -1.89 1.37 -1.85 | -0.01 0.02 -0.04 | 0.02 0.02 | 1.77 1.77", "O2 | 2.74 -1.19 1.35 | 0.08 0.30 -0.11 | 0.47 0.00 | -0.43 -0.83", "O3 | -0.58 -1.76 1.56 | 0.06 -0.08 0.08 | 0.04 0.00 | -1.61 -1.64", "O4 | 0.89 -2.23 -0.27 | 0.03 -0.01 0.10 | 0.00 0.00 | -1.64 -1.65", "O5 | 0.01 1.71 -2.10 | -0.01 0.02 -0.03 | 0.44 0.44 | -1.28 -1.29", "O6 | -1.48 2.08 -0.16 | -0.03 0.03 -0.04 | 0.48 0.47 | -1.25 -1.25", "O7 | -1.45 -0.55 -1.58 | -0.03 0.02 -0.02 | 0.82 0.82 | -0.93 -0.92", "O8 | -2.51 2.75 -3.26 | 0.00 0.04 -0.05 | 0.00 0.00 | -1.69 -1.70", "O9 | -4.21 1.57 -1.95 | 0.03 0.01 -0.01 | 0.00 0.00 | -1.69 -1.69", "Si1 | 3.75 -1.49 2.81 | -0.16 0.08 -0.20 | 0.02 0.00 | 3.33 3.33"]}, "curves_in_HSE06": {"columns": "x | Q in u½Å | the cell's energy in eV above its own minimum, of B_Si–Mg_Si(+2) | of B_Si–Mg_Si(+1). Brackets mark a point that the curve leaves out, as one charge's electrons are changing their state there or before it, and a dash one that wasn't obtained.", "points": ["-1.40 | -4.33 | 2.550 | –", "-1.03 | -3.18 | 1.399 | –", "-0.68 | -2.09 | 0.602 | –", "-0.33 | -1.03 | 0.146 | (1.296)", "0.00 | 0.00 | 0.000 | 0.988", "0.25 | 0.77 | 0.080 | 0.693", "0.50 | 1.54 | (0.309) | 0.370", "0.75 | 2.32 | (0.595) | 0.094", "1.00 | 3.09 | (0.849) | 0.000", "1.31 | 4.03 | (1.136) | 0.137", "1.64 | 5.06 | (1.579) | 0.591", "1.99 | 6.16 | – | 1.385", "2.38 | 7.35 | – | 2.577"]}, "host_crystal": {"primitive_cell_Å": ["4.9192 0.0000 0.0000", "-2.4596 4.2602 0.0000", "0.0000 0.0000 5.4160"], "supercell_matrix": [[-2, 1, 0], [-2, -3, 0], [2, 1, 2]], "nearest_image_Å": 13, "means_over_directions_in_r²SCAN": {"optical_permittivity": 2.4, "static_permittivity": 4.5, "mean_longitudinal_optical_phonon_meV": 124}, "masses_of_one_band_and_valley_in_HSE06": {"electron": {"density_of_states": 0.49, "harmonic_mean": 0.49}, "hole": {"density_of_states": 4.2, "harmonic_mean": 3.0}}}, "notes_on_the_results": {"notes_with_values_in_HSE06_unless_they_name_another_method": ["In B_Si–Mg_Si(+2), Mg has left its site.", "The search for starts, in HSE06 or r²SCAN, met a state well under its own lowest B_Si–Mg_Si(+2), at this charge or another, in which the host had rearranged further or another defect had formed. That state wasn't taken as a start.", "In the search for starts B_Si–Mg_Si(+2) had another spin within 0.1 eV, so its spin is undecided.", "At the other charge's structure B_Si–Mg_Si(+2) has a lower electronic state than the one whose values are given: by 0.26 eV in DD-r²SCAN (net spin 3 μB).", "This B_Si–Mg_Si(+1) lies 0.09 eV above the lowest that was found at that charge, and so is metastable. The level between the two charges' lowest states is at 0.43 eV from the valence band's edge.", "In B_Si–Mg_Si(+1), Mg has left its site.", "B_Si–Mg_Si(+1) is never the lowest charge (a negative U), by at least 0.32 eV: +2 and 0 are equal at 0.11 eV from the valence band's edge.", "The search for starts, in HSE06 or r²SCAN, met a state well under its own lowest B_Si–Mg_Si(+1), at this charge or another, in which the host had rearranged further or another defect had formed. That state wasn't taken as a start.", "In HSE06 the level stops moving along the line before it reaches the conduction band. An excited state, which an extended curve may follow, or other motions could still take it there, so this doesn't show that electrons are captured slowly.", "In HSE06, HISS and r²SCAN the carrier changes its orbital on the defect between the minima. The curves keep to one orbital, so barriers beyond that change are less sure.", "In DD-r²SCAN an atom ended over 0.25 Å from its start, so the values are for another structure than HSE06's.", "In r²SCAN the level lies outside the gap, so one of the two charges would give up its carrier to a band.", "In r²SCAN a second electron changes its orbital between the two states, so a real capture probably passes through an excited state.", "A level that involves a strongly relaxed state can depend on the cell. "]}, "run_times": ["HSE06 relaxation and search for lower electronic states in our DFT code, 4 runs (144 atoms): 30 to 59 s each on one H100.", "HSE06 in our DFT code: both charges' relaxations, the points of both curves, and the searches for lower electronic states (144 atoms): 203 s on one H100.", "HSE06 relaxation of the perfect supercell, and band edges in the primitive cell, in our DFT code (144 atoms): 15 s on one H200.", "HSE06 electron–phonon couplings with the band edges in our DFT code (144 atoms): 84 s on one H100.", "DD-r²SCAN in our DFT code: both charges' relaxations, the points of both curves, and the searches for lower electronic states (144 atoms): 311 s on one H100.", "DD-r²SCAN relaxation of the perfect supercell, and band edges in the primitive cell, in our DFT code (144 atoms): 14 s on one H200.", "HISS in our DFT code: both charges' relaxations, the points of both curves, and the searches for lower electronic states (144 atoms): 406 s on one H100.", "HISS relaxation of the perfect supercell, and band edges in the primitive cell, in our DFT code (144 atoms): 24 s on one H200.", "r²SCAN in our DFT code: both charges' relaxations, the points of both curves, and the searches for lower electronic states (144 atoms): 1,091 s on 32 vCPUs (AMD EPYC 9755).", "r²SCAN relaxation of the perfect supercell, and band edges in the primitive cell, in our DFT code (144 atoms): 10 s on 32 vCPUs (AMD EPYC)."]}